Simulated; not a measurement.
{"reaction": "SbMe2(OSiMe3) → SbMe2 + OSiMe3", "what": "Loss of OSiMe3 from dimethyl(trimethylsiloxo)antimony as a radical, in the gas", "ligands": {"Me": "methyl", "OSiMe3": "trimethylsiloxo"}, "about": "Each species is calculated as one uncharged molecule in vacuum, in its lowest form found, whatever its form in a real solid, liquid or vapour. Molecules are chosen to fill series, and some have never been made.", "series": ["Loss of OSiMe3 from MMe2(OSiMe3) as a radical, in the gas", "Loss of X from SbMe2X as a radical, in the gas", "Loss of OSiMe3 from Sb(OSiMe3)Z2 as a radical, in the gas"], "method": {"program": "The DFT code, in Gaussian basis sets, with all electrons and scalar relativity (X2C).", "structures": "Shapes, conformers and spins were searched with the learned potential OrbMol-v2. The lowest few of each spin were then relaxed in PBE0-D3(BJ), which also gave the harmonic vibrations. That used x2c-TZVPPall on C and H, and the energies' basis on other atoms.", "energies": "Single points on those structures, each with a search for lower electronic states, in x2c-TZVPPall (quadruple zeta from K on) with added diffuse functions, and with no counterpoise correction. Open shells are unrestricted, and so is a singlet where that lowers it. Each species has the spin that is lowest in ωB97M-V, which is the main method. ωB97M(2) is a double hybrid.", "CCSD(T)": "On restricted Hartree–Fock orbitals, in x2c-TZVPPall, plus MP2's change on going to x2c-QZVPPall with added diffuse functions. Hf to Hg instead have cc-pwCVTZ-PP and cc-pwCVQZ-PP, with core potentials. The valence is correlated, with any shells just under it, and the rest is frozen. It isn't extrapolated to a complete basis.", "thermal_terms": "An ideal gas at 1 bar, of rigid rotors with PBE0-D3(BJ)'s unscaled harmonic vibrations. The entropy of modes under about 100 cm⁻¹ is damped by Grimme's formula. Only one conformer counts, so entropies and free energies of floppy molecules are rough. All the methods share these terms, and the spin–orbit shift.", "charges_and_bond_orders": "Intrinsic charges and spin populations come from the DFT code's own form of intrinsic atomic orbitals, and bond orders are Wiberg–Mayer indices in similar orbitals.", "spin_orbit_coupling": "Its shift is that of self-consistent two-component PBE0, in a triple-zeta basis with spin–orbit core potentials on heavy atoms. A light degenerate radical has its first-order lowering instead, and a free F, Cl or Br atom has its hydride's shift plus that lowering (an atom's from the DFT code's built-in PBE atom)."}, "check_against_measurements": "This reaction counts as unchecked, as the check had too few cases like it. On 36 measured main-group bond enthalpies (nearly all to H, halogens or alkyls, and none of them to Ga or In), ωB97M-V is off by a mean of 10 kJ/mol (3.1%), and passes the marks that were set beforehand.", "check_of_the_search": "Of 139 random reactions that were searched again, with 2.5 times the effort and other random starts, 0 of 263 species and 2 of 32 saddles came out over 4 kJ/mol lower. The largest fall in a barrier was 41 kJ/mol (13%). The reaction enthalpies moved by a mean of 0.1 kJ/mol (0.04%). That leaves out 1 whose repeat hadn't ended.", "products_less_reactants": {"enthalpy_at_298_K_kJ_per_mol": {"ωB97M-V": 360.8, "PBE0-D3(BJ)": 348.5, "r²SCAN-D4": 343.7, "ωB97M(2)": 371.5, "CCSD(T)": 369.5}, "agreement": "The 5 values agree on its sign. They span 28 kJ/mol, or 8% of ωB97M-V's.", "its_parts_kJ_per_mol": {"ωB97M-V electronic energy": 370.1, "spin–orbit shift": -1.7, "PBE0-D3(BJ) zero-point energy": -8.4, "heating to 298 K": 0.8}, "PBE0-D3(BJ)_entropy_at_298_K_J_per_mol_K": 176, "ωB97M-V_Gibbs_energy_at_1_bar_kJ_per_mol": {"298 K": 308, "500 K": 270, "700 K": 233}, "D3(BJ)_dispersion's_part_of_PBE0's_value_kJ_per_mol": 15.7}, "the_broken_bond_in_PBE0-D3(BJ)": {"ligand": "OSiMe3", "distances_Å": {"Sb–O": 1.969}, "bond_order": 0.72, "relaxed_force_constant_N_per_m": 298, "ligand's_intrinsic_charge_e": -0.51, "ligand's_Bader_charge_e": -0.66, "electronic_energy_to_part_the_unrelaxed_fragments_kJ_per_mol": 362, "their_relaxation_afterwards_kJ_per_mol": {"the rest": -1, "the ligand": -4}}, "ceilings_on_the_rate": {"method": "A rough ceiling, as no path was searched: the equilibrium constant, times the rate at which the two products would rejoin if every collision of hard spheres 5 Å across did so, and at most kT/h. A barrier to rejoining, a change of spin or the need to line up makes the real rate lower, perhaps by powers of ten. It's the forward rate alone, in the high-pressure limit, so a small molecule at a reactor's pressure can be far slower, and a surface far faster. The rates aren't checked against measurements, and an error of 10 kJ/mol changes one 8-fold at 300 °C. The methods share their entropies, whose error can be tenfold too, and isn't in the spread.", "200 °C": {"log10_of_the_rate_per_s": {"ωB97M-V": -20.7, "PBE0-D3(BJ)": -19.3, "r²SCAN-D4": -18.8, "ωB97M(2)": -21.9, "CCSD(T)": -21.6}, "spread_across_methods_in_powers_of_ten": 3.1, "in_ωB97M-V": {"set_by": "the products' parting", "ΔH_kJ_per_mol": 359, "log10_of_the_prefactor_of_exp(−ΔH/RT)_per_s": 18.9}}, "300 °C": {"log10_of_the_rate_per_s": {"ωB97M-V": -13.7, "PBE0-D3(BJ)": -12.6, "r²SCAN-D4": -12.1, "ωB97M(2)": -14.7, "CCSD(T)": -14.5}, "spread_across_methods_in_powers_of_ten": 2.5, "in_ωB97M-V": {"set_by": "the products' parting", "ΔH_kJ_per_mol": 358, "log10_of_the_prefactor_of_exp(−ΔH/RT)_per_s": 18.9}}, "400 °C": {"log10_of_the_rate_per_s": {"ωB97M-V": -8.8, "PBE0-D3(BJ)": -7.9, "r²SCAN-D4": -7.5, "ωB97M(2)": -9.6, "CCSD(T)": -9.5}, "spread_across_methods_in_powers_of_ten": 2.2, "in_ωB97M-V": {"set_by": "the products' parting", "ΔH_kJ_per_mol": 356, "log10_of_the_prefactor_of_exp(−ΔH/RT)_per_s": 18.8}}}, "species": [{"species": "SbMe2(OSiMe3)", "name": "dimethyl(trimethylsiloxo)antimony", "formula": "C5H15OSbSi", "spin": "singlet", "starts_relaxed": {"by the learned potential": 32, "by DFT, until clearly higher": 3}, "in_PBE0-D3(BJ)": {"bonds_to_the_centre": [{"ligand": "Me", "count": 2, "distances_Å": {"Sb–C": 2.14}, "bond_order": 0.94, "relaxed_force_constant_N_per_m": 217, "ligand's_intrinsic_charge_e": -0.24}, {"ligand": "OSiMe3", "count": 1, "distances_Å": {"Sb–O": 1.969}, "bond_order": 0.72, "relaxed_force_constant_N_per_m": 298, "ligand's_intrinsic_charge_e": -0.51}], "angles_degrees": {"C–Sb–C": [94], "C–Sb–O": [93, 95]}, "centre's_charge_e": {"intrinsic": 1.0, "Bader": 1.37}, "dipole_moment_D": 1.08, "highest_filled_level_eV": -6.61, "orbital_gap_eV": 6.06, "zero_point_energy_kJ_per_mol": 491.5, "entropy_at_298_K_J_per_mol_K": 513, "strongest_harmonic_infrared_bands_[cm⁻¹,km/mol]": [[854, 100], [857, 101], [953, 608], [1272, 135], [3130, 46]], "atoms_Å": "Sb 0.000 0.000 0.000; C -1.722 -0.206 1.254; H -2.404 -0.944 0.829; H -2.216 0.764 1.311; H -1.424 -0.526 2.251; C -1.104 0.835 -1.641; H -1.709 1.659 -1.263; H -0.418 1.203 -2.403; H -1.751 0.075 -2.082; C 2.328 2.771 -1.178; Si 1.877 2.597 0.633; C 3.261 1.712 1.528; C 1.583 4.276 1.391; O 0.475 1.748 0.773; H 1.532 3.274 -1.732; H 3.246 3.351 -1.306; H 2.493 1.793 -1.639; H 3.431 0.719 1.104; H 3.022 1.587 2.587; H 4.199 2.268 1.458; H 2.483 4.894 1.336; H 0.780 4.802 0.871; H 1.300 4.183 2.441"}}, {"species": "SbMe2", "name": "dimethylantimony", "formula": "C2H6Sb", "spin": "doublet", "⟨S²⟩_in_ωB97M-V": 0.754, "starts_relaxed": {"by the learned potential": 16, "by DFT, until clearly higher": 1}, "in_PBE0-D3(BJ)": {"bonds_to_the_centre": [{"ligand": "Me", "count": 2, "distances_Å": {"Sb–C": 2.16}, "bond_order": 0.97, "relaxed_force_constant_N_per_m": 205, "ligand's_intrinsic_charge_e": -0.23}], "angles_degrees": {"C–Sb–C": [93]}, "centre's_charge_e": {"intrinsic": 0.46, "Bader": 0.7}, "centre's_intrinsic_spin_population": 1.01, "dipole_moment_D": 0.82, "highest_filled_level_eV": -5.53, "orbital_gap_eV": 3.17, "zero_point_energy_kJ_per_mol": 187.7, "entropy_at_298_K_J_per_mol_K": 322, "strongest_harmonic_infrared_bands_[cm⁻¹,km/mol]": [[522, 40], [838, 24], [1455, 16], [3054, 23], [3163, 12]], "atoms_Å": "Sb 0.000 0.000 0.000; C 1.793 -0.312 -1.163; H 2.605 0.291 -0.754; H 2.077 -1.364 -1.120; H 1.621 -0.027 -2.200; C 0.912 -0.697 1.830; H 0.193 -0.646 2.646; H 1.244 -1.728 1.705; H 1.774 -0.073 2.070"}}, {"species": "OSiMe3", "name": "trimethylsiloxyl radical", "formula": "C3H9OSi", "smiles": "C[Si](C)(C)[O]", "spin": "doublet", "⟨S²⟩_in_ωB97M-V": 0.754}], "run_times": ["search over shapes, conformers and spins, with the learned potential OrbMol-v2, 3 runs (9 to 23 atoms): 21 to 147 s each on 4 vCPUs (AMD EPYC).", "PBE0-D3(BJ) relaxations and vibrations, in the DFT code (23 atoms): 401 s on 8 vCPUs (AMD EPYC).", "single points in four functionals, with PBE0's charges and bond orders, in the DFT code (23 atoms): 124 s on 8 vCPUs (AMD EPYC).", "PBE0-D3(BJ) relaxations and vibrations, in the DFT code, 2 runs (9 to 14 atoms): 65 to 82 s each on 4 vCPUs (AMD EPYC).", "single points in four functionals, with PBE0's charges and bond orders, in the DFT code, 2 runs (9 to 14 atoms): 71 to 90 s each on 4 vCPUs (AMD EPYC).", "PBE0 single points without and with spin–orbit coupling, in the DFT code (23 atoms): 23 s on 8 vCPUs (AMD EPYC).", "CCSD(T) in a triple-zeta basis, and MP2 in a quadruple-zeta one, in the DFT code (23 atoms): 519 s on 32 vCPUs (AMD EPYC).", "PBE0 single points without and with spin–orbit coupling, in the DFT code, 2 runs (9 to 14 atoms): 20 to 49 s each on 4 vCPUs (AMD EPYC).", "CCSD(T) in a triple-zeta basis, and MP2 in a quadruple-zeta one, in the DFT code (9 atoms): 71 s on 8 vCPUs (Intel Xeon).", "CCSD(T) in a triple-zeta basis, and MP2 in a quadruple-zeta one, in the DFT code (14 atoms): 172 s on 16 vCPUs (AMD EPYC).", "PBE0-D3(BJ) single points of the two unrelaxed fragments, in the DFT code (14 atoms): 12 s on 8 vCPUs (AMD EPYC)."]}